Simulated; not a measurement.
{"formula": "BaAg(SeO3)2", "space_group": "C2/c", "property": "magnetic ordering temperature, exchange couplings and magnons", "method": {"name": "r²SCAN fit to collinear orders' energies, with a classical Monte Carlo", "program": "The DFT code and UppASD 6.0.2", "known_error": "Our tests had too few crystals with such spins to give its error."}, "notes": ["The couplings are from the energies of collinear orders, with the relaxed crystal held. 10 runs were made, in cells of up to 40 atoms. The k-meshes have 30 to 60 points.", "The Curie–Weiss temperature is much rougher than an ordering temperature, and can have the wrong sign where couplings compete.", "A coupling's neighbours are the number of such pairs that an atom of its first site has, on average.", "With the same couplings, quantum spins S would have mean-field and Curie–Weiss temperatures (S + 1)/S times as large as these classical ones.", "The remaining notes are on the crystal's structure and ground state.", "r²SCAN can choose the wrong magnetic order, or give one to a crystal that really has none."], "caution": "Some of these results are doubtful; see the notes after them.", "structure": {"cell": {"a": 8.033, "b": 5.424, "c": 16.262, "beta": 90.53}, "sites": [["Ag", "4a", 0, 0, 0], ["Ba", "4e", 0, 0.03, 0.25], ["Se", "8f", 0.1253, 0.4959, 0.0993], ["O", "8f", 0.0113, 0.2366, 0.6041], ["O", "8f", 0.034, 0.2834, 0.4097], ["O", "8f", 0.1773, 0.4618, 0.1986]], "relaxed_in": "r²SCAN", "starting_structure": "a calculated one from the Open Quantum Materials Database"}, "values": {"neel_temperature_K": null, "mean_field_temperature_K": 112, "curie_weiss_temperature_K": -114, "model_keeps_the_order": true, "magnon_bandwidth_meV": 58, "fastest_magnon_speed_km_per_s": 48, "mean_spins_with_what_they_induce_μB": {"Ag": 1.0}, "chief_couplings": [{"pair": "Ag–Ag", "distance_Å": 4.85, "neighbours": 4, "spins": "half opposed", "J_meV": -0.14}, {"pair": "Ag–Ag", "distance_Å": 5.42, "neighbours": 2, "spins": "opposed", "J_meV": -14.4}, {"pair": "Ag–Ag", "distance_Å": 8.13, "neighbours": 2, "spins": "opposed", "J_meV": -0.04}]}, "ground_state": {"method": "r²SCAN", "program": "dft", "energy_above_hull_meV_per_atom": 61, "magnetic_order": "antiferromagnetic"}, "notes_on_the_results": {"notes": ["They are fitted to E = −Σ J e·e over pairs of unit vectors, so a positive J favours parallel spins. There are 4 couplings, out to 8.1 Å, which take in those of longer bonds. The fit has no separate term for one bond within that reach, at 8.03 Å, so its coupling is either missing or taken in by others. The fit misses the energies by 0.02 meV per spin, where those energies span 29 meV per spin. Divalent silver is like divalent copper, for which KCuF₃ came out over four times too warm, and it has hardly been tested here.", "All of one atom's couplings add up to: Ag +28.9 meV. In such a sum each counts as positive where it favours this order. In the model, parallel spins lie 29 meV per spin above this order, with the structure held.", "This order isn't quite stable in the model, but cooling it in UppASD finds nothing that is lower by a thousandth of its energy.", "In a classical Monte Carlo (UppASD) it orders at 8.1 K, against 112 K in mean field. Its couplings of over a twentieth of the strongest join the spins only into chains. The Monte Carlo's figure then rests on what little holds the order together, and on the shape of the sample that was simulated, so it isn't given as a value. Whether and where the real crystal orders would also depend on quantum fluctuations and on the anisotropy, which is left out.", "The magnons are from linear spin-wave theory without anisotropy. The long waves' speed in the slowest direction couldn't be settled.", "The remaining notes are on the crystal's structure and ground state.", "Without a U, the gap in r²SCAN of a compound with moments on an open d shell can be several times too narrow."]}, "run_times": {"this_property": ["r²SCAN single point, 10 runs (spin-polarised): from 11 s (20 atoms, 60 k-points) to 37 s (40 atoms, 30 k-points) on 16 vCPUs (AMD EPYC), summing to 3.9 min.", "UppASD, classical Heisenberg Monte Carlo temperature scan with the model's ground state and spin waves (4 spins and 16 couplings per cell, supercells of some thousands of spins): 19 s on 16 vCPUs (Intel Xeon).", "Together these used 67 vCPU-minutes."]}}